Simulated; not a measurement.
{"formula": "C6H8ClN3O2", "space_group": "P2_1/c", "property": "orbital make-up of the electronic states", "method": {"name": "r²SCAN+rVV10, with Löwdin's projections of the states", "program": "our DFT code", "known_error": "In our tests on 61 crystals, our DFT code and VASP agreed within 0.05 eV on a centre and 1 point on a share nine times in ten, but another choice of orbitals often changes a share by 10 to 60% of itself, and typically moves a centre by 0.1 eV, or by 0.3 for an early metal's d and 0.7 for a metal's p."}, "notes": ["Our DFT code projects the states on free atoms' orbitals, made orthogonal by Löwdin's method, and our own script averages over energy, so counts and shares are approximate.", "A shell's centre is the mean energy of the middle 80% of its filled states, over all its element's atoms, and its marks are the means around their 10% and 90% points. Its count includes its share of the bonds, so a formally empty shell has one too.", "Energies are from the valence-band top, and states are counted down to −12 eV. A shell may have gaps between its marks, so its centre is a mean and needn't be a level. Weight in a distant band can pull a mark far out, and the centre too.", "The shares of the highest filled and the lowest empty state are means over any states that are degenerate with them. Those within 0.3 eV can differ, since a flatter band nearby can outweigh that state.", "The rest of the states lies in shells that aren't named, such as most elements' outer s, or in no orbital, as between the atoms.", "The remaining notes are on the crystal's structure and ground state.", "In a crystal of molecules, the gap in r²SCAN+rVV10 was typically 35 to 45% narrower than by G₀W₀ in our tests."], "caution": "Some of these results are doubtful; see the notes after them.", "values": {"filled_shells": {"C 2p": {"electrons_per_atom": 2.7, "centre_eV": -5.16, "lower_mark_eV": -9.3, "upper_mark_eV": -1.3}, "H 1s": {"electrons_per_atom": 0.7, "centre_eV": -5.47, "lower_mark_eV": -10.3, "upper_mark_eV": -2.9}, "O 2p": {"electrons_per_atom": 4.4, "centre_eV": -3.31, "lower_mark_eV": -8.2, "upper_mark_eV": -1.1}, "N 2p": {"electrons_per_atom": 2.9, "centre_eV": -5.27, "lower_mark_eV": -9.9, "upper_mark_eV": -1.1}, "Cl 3p": {"electrons_per_atom": 5.2, "centre_eV": -2.48, "lower_mark_eV": -5.6, "upper_mark_eV": -1.4}}, "shares_within_0.3_eV_of_the_valence_band_top_percent": {"C 2p": 67, "O 2p": 16, "N 2p": 11, "H 1s": 4, "Cl 3p": 1, "the rest": 1}, "shares_within_0.3_eV_of_the_conduction_band_bottom_percent": {"O 2p": 40, "N 2p": 32, "C 2p": 23, "H 1s": 2, "the rest": 3}, "shares_of_the_highest_filled_state_percent": {"C 2p": 67, "O 2p": 18, "N 2p": 11, "H 1s": 4, "the rest": 1}, "shares_of_the_lowest_empty_state_percent": {"O 2p": 42, "N 2p": 33, "C 2p": 20, "H 1s": 2, "the rest": 4}}, "structure": {"cell": {"a": 11.888, "b": 10.669, "c": 6.019, "beta": 97.1}, "sites": [["C", "4e", 0.0591, 0.0827, 0.2555], ["C", "4e", 0.1324, 0.5297, 0.7704], ["C", "4e", 0.1846, 0.7222, 0.7942], ["C", "4e", 0.2812, 0.6507, 0.7881], ["C", "4e", 0.3134, 0.0848, 0.2418], ["C", "4e", 0.3503, 0.0913, 0.0107], ["H", "4e", 0.0264, 0.552, 0.2253], ["H", "4e", 0.0575, 0.1302, 0.0943], ["H", "4e", 0.0855, 0.1511, 0.3866], ["H", "4e", 0.1804, 0.677, 0.3059], ["H", "4e", 0.2607, 0.165, 0.2712], ["H", "4e", 0.389, 0.0856, 0.3646], ["H", "4e", 0.4015, 0.0115, 0.9739], ["H", "4e", 0.3968, 0.1775, 0.9919], ["O", "4e", 0.407, 0.6916, 0.3038], ["O", "4e", 0.4718, 0.6169, 0.8192], ["N", "4e", 0.0935, 0.6469, 0.7843], ["N", "4e", 0.2467, 0.5269, 0.7735], ["N", "4e", 0.3929, 0.6931, 0.8045], ["Cl", "4e", 0.2295, 0.0914, 0.7964]], "relaxed_in": "r²SCAN+rVV10", "starting_structure": "a measured one from the Crystallography Open Database"}, "ground_state": {"method": "r²SCAN+rVV10", "program": "our DFT code", "energy_above_hull_meV_per_atom": 409, "magnetic_order": "none"}, "notes_on_the_results": {"notes": ["What a shell has below the lowest energy that is counted, as in the 2s bands of N, O and F, is left out, so its count can be short. That limit may run through a band here, so the marks and centres of H 1s may depend on it.", "The remaining notes are on the crystal's structure and ground state.", "Its volume ends 9% smaller than in the measured structure from which it began. The calculation leaves out thermal and zero-point expansion."]}, "run_times": {"this_property": ["Our DFT code, r²SCAN+rVV10 single point with density of states (80 atoms, 45 k-points, 300-point k-mesh for the density of states): 3.0 min on 16 vCPUs (Intel Xeon)."]}}